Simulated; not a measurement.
{"formula": "La4YAg", "space_group": "P4/mmm", "property": "magnetic ground state among collinear orders", "method": {"name": "r²SCAN", "program": "dft", "known_error": "On metals with no moment on V to Ni or in an f shell in our tests, it told rightly whether a magnet has a net moment or is an antiferromagnet in 4 of 7, gave moments to 7 of 18 that have no magnetic order, and made weak magnets' moments several times too large. Its competing phases and elements may have used any of our builds. Put on one zero, their energies agreed within 0.13 meV per atom in nine of ten, but about one magnetic run in fifty ended in another state."}, "notes": ["The moments are spins alone, and a site's is that within a sphere whose radius is about 0.4 of its atom's shortest bond.", "A label such as La1 counts that element's sites, in the structure's order.", "r²SCAN can give a metal moments that are too large, or that the real one lacks, and can choose the wrong order."], "caution": "Some of these results are doubtful; see the notes after them.", "values": {"magnetic_order": "ferrimagnetic", "kind_of_order_is_decided_in_this_method": true, "net_moment_μB_per_formula_unit": 0.43, "magnetisation_T": 0.024, "site_moments_μB": {"La1": 0.29, "La2": 0.06, "Y": -0.65, "Ag": -0.03}, "spin_polarisation_at_fermi_level_percent": -19, "list_of_orders": [{"order": "the ground state's order (spins opposed in none of the Y–Y pairs at 3.79 Å, none of the La1–La1 pairs at 3.83 Å and all of the La1–Y pairs at 5.22 Å)", "energy_meV_per_magnetic_atom": 0}, {"order": "spins opposed in none of the Y–Y pairs at 3.79 Å, all of the La1–La1 pairs at 3.83 Å and all of the La1–Y pairs at 5.22 Å", "energy_meV_per_magnetic_atom": 84}, {"order": "spins opposed in half of the Y–Y pairs at 3.79 Å (0.1 μB on La and 0.3 μB on Y)", "energy_meV_per_magnetic_atom": 148}]}, "structure": {"cell": {"a": 3.795, "c": 14.283}, "sites": [["La", "2g", 0, 0, 0.3658], ["La", "2h", 0.5, 0.5, 0.1811], ["Y", "1a", 0, 0, 0], ["Ag", "1d", 0.5, 0.5, 0.5]], "relaxed_in": "r²SCAN", "starting_structure": "a calculated one from the Alexandria database"}, "ground_state": {"method": "r²SCAN", "program": "dft", "energy_above_hull_meV_per_atom": 27}, "notes_on_the_results": {"notes": ["By their coarse meshes of k-points, the list's energies can be several meV off.", "The polarisation is averaged over about 0.1 eV, and is negative since it favours the minority spin.", "The largest moments, on Y, are outweighed by an opposed spin that is spread over the other atoms and between them.", "This is the lowest state found from 13 collinear starts. The list's distances and energies, per Y, are from rougher runs with fewer k-points, on the structure relaxed from parallel spins. Some spins of a parallel start turned over by themselves, so there is no relaxed parallel state to compare with. The list leaves out further states, from +159 up."]}}